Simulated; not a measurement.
{"material": "rutile TiO₂ with 1 Dy for Ti and 1 interstitial H in 16 formula units, in the lowest arrangement found, stress-free", "wanted": "its permittivity, soft modes and gap, as a capacitor's dielectric", "series": ["rutile TiO₂ with 1 M for Ti and 1 interstitial H in 16 formula units, in the lowest arrangement found, stress-free: M changes", "rutile TiO₂ with n times 1 Dy for Ti and 1 interstitial H, in the lowest arrangement found, stress-free: the share changes", "rutile TiO₂ with 1 Dy for Ti in 16 formula units, made neutral, in the lowest arrangement found, stress-free: what makes it neutral changes"], "method": "Plane-wave PAW DFT in VASP 6.6.1 (a patched build, r10), at 0 K and without spin, in a neutral periodic cell, Ti₁₅DyHO₃₂. It has a cutoff of 600 eV, mostly the GW potentials, a correction for Pulay stress, and 8 k-points, moved a quarter of a step off Γ. The 4f shell of Dy is held in the core. The learned potential PET-MAD relaxed all 10 distinct arrangements of the added and missing atoms. It then searched for distortions from 214 shaken starts, and PBEsol relaxed its lowest 6 minima and went on from the lowest. The arrangements had two searches, of which the second and longer favoured symmetric ones, and replaced the first only if PBEsol put it 3 meV per formula unit lower. Each functional relaxed the atoms and the lattice itself, and went on downhill wherever a vibration at Γ was unstable, alone or with a strain, whose stiffness was taken from the learned potential. So only distortions with this cell's period were tried. Force constants are by central differences: along all 144 directions in PBEsol, and along the soft and polar ones (22 in r²SCAN+rVV10 and 29 in the LDA) in the others, with PBEsol's between the rest. Optical permittivities and Born charges are by perturbation theory, which VASP doesn't have for meta-GGAs. So each permittivity that is labelled r²SCAN+rVV10 has that functional's structure and forces, but PBEsol's optical part and Born charges on that structure. For fields of 1 MV/cm, the atoms are relaxed at fixed strain under the field's forces on their zero-field Born charges, with the symmetry that the field leaves. Gaps are on a finer mesh through Γ. A hybrid's is for the r²SCAN+rVV10 structure, as PBEsol's gap there plus the hybrid's change from it on a coarse mesh. The dielectric-dependent hybrid is PBE0 with its share of exact exchange set to 1 over PBEsol's mean optical permittivity there.", "definitions": "Permittivities are relative and at fixed strain, for one domain with classical ions at 0 K, and have no part from moving walls, hopping defects or carriers. a, b and c are the conventional axes of the ideal rutile structure, as this cell deforms them. Where it shears them, values along a, b and c are along the three perpendicular directions that lie nearest to them. A mean is a third of the trace. A numerical range is for every force constant being 0.1 eV/Å² stiffer or softer, and a permittivity is given as over a value where a direction that carries a dipole is too flat to resolve. The permittivity between two fields is the change in electric displacement over the change in field, each applied to the relaxed cell. An axis's soft mode is the lowest transverse vibration that gives at least a tenth of the ions' permittivity along it, or else the one that gives most. Where several give about a tenth, a slight change in the forces can change which that is. A negative frequency is an imaginary one. A polar distortion is one that allows a polarisation which the ions on their ideal sites wouldn't, and may be only a dopant's off-centring. Shifts are from the nearest ideal sites, less the anions' mean shift. Their polarisation has no part from the electrons, and includes that of the atoms that move around a dopant or vacancy, which isn't ferroelectricity. Space groups hold within 0.012 Å, and coordinations are Hoppe's effective ones. A cell's framework is the bonds of the cations on Ti's sites, up to 1.3 times each one's mean length. The cell counts as its phase while it keeps most of the ideal framework's bonds, gains few others, and keeps roughly its shape, so it may be tilted, distorted, or rebuilt around a dopant.", "known_errors": ["Against measurements, where the first method is judged by marks that were set beforehand. In these checks alone, a cell with any polar distortion counts as having a 1/ε of 0, since none of the measured crystals is ferroelectric.", "1/ε of rutile, anatase, SnO₂ and GeO₂ at room temperature, in r²SCAN+rVV10, PBEsol and the LDA: 7 values are off by a mean 27%, 31% and 21%, or with signs −23%, −31% and −19% (mark 20%). That misses.", "1/ε of rutile, titanates and BaZrO₃ under 50 K, in r²SCAN+rVV10, PBEsol and the LDA: 6 values are off by a mean 32%, 49% and 31%, or with signs −27%, −49% and −2.7% (mark 20%). That misses.", "1/ε between undoped oxides or their axes, in r²SCAN+rVV10, PBEsol and the LDA: 20 changes are off by 23%, 24% and 26% of their mean size (mark 50%); the sign is right in 20, 20 and 20 of 20 (mark 80%). That passes. Scored again afterwards, with each polar cell's own permittivity: 20 changes are off by 24%, 26% and 26% of their mean size; the sign is right in 20, 19 and 20 of 20.", "1/ε with doping or alloying, in rutile, perovskites and MgO, where Al in rutile has only a sign, in r²SCAN+rVV10, PBEsol and the LDA: 7 changes are off by 132%, 122% and 136% of their mean size (mark 50%); the sign is right in 8, 5 and 7 of 10 (mark 80%). That misses. Scored again afterwards, with each polar cell's own permittivity: 7 changes are off by 62%, 72% and 63% of their mean size; the sign is right in 8, 6 and 7 of 10.", "SrTiO₃'s permittivity between ±1 MV/cm at room temperature, from a fit that is probably extrapolated, and which of two directions in rutile a field lowers more, in r²SCAN+rVV10, PBEsol and the LDA: 1 value is off by 39%, 54% and 17%, or with signs 39%, 54% and 17% (mark 30%); the sign is right in 1, 1 and 1 of 1 (mark 100%). That misses.", "Undoped oxides' soft modes at room temperature, in r²SCAN+rVV10, PBEsol and the LDA: 11 values are off by a mean 17%, 27% and 15%, or with signs −14%, −27% and −9% (mark 15%). That misses.", "Undoped oxides' lattice constants at room temperature, in r²SCAN+rVV10, PBEsol and the LDA: 12 values are off by a mean 0.2%, 0.3% and 1.2%, or with signs −0.2%, −0.3% and −1.2% (mark 0.5%). That passes.", "Undoped oxides' optical permittivity, which for the first method is PBEsol's on its structure, in r²SCAN+rVV10, PBEsol and the LDA: 7 values are off by a mean 15%, 16% and 15%, or with signs 15%, 16% and 15% (mark 10%). That misses.", "Undoped oxides' gaps, mostly optical ones, in HSE06, the dielectric-dependent hybrid, r²SCAN+rVV10, PBEsol and the LDA: 18 values are off by a mean 8%, 6%, 29%, 42% and 40%, or with signs −2.6%, 3.0%, −29%, −42% and −40% (mark 10%); 11 changes are off by 38%, 20%, 38%, 48% and 43% of their mean size (mark 50%); the sign is right in 10, 11, 10, 9 and 10 of 11 (mark 80%). That passes.", "Undoped rutile TiO₂ is much too soft here. Its permittivity in r²SCAN+rVV10 is about 270 along a and 440 along c, against a measured 90 and 167 at room temperature, and 115 and 251 at 4 K (Samara and Peercy). So it probably turns polar too readily with strain or dopants. In PBEsol even the stress-free crystal distorts, by its vibration at (½, ½, ¼), which the real one doesn't.", "A ferroelectric cell's permittivity is that of one frozen domain. So a dopant or strain that makes it more polar can lower it here, and yet raise it at room temperature, by bringing the Curie point nearer. No such permittivity has a check against measurements.", "A finer k-mesh moved a soft mode's force constant by up to 0.1 eV/Å² in rutile, anatase and SrTiO₃, which is about 3% of a permittivity of 100, and 30% of one of 1,000. Equivalent axes can differ by as much. Four cases were repeated whole on finer meshes, which moved their gaps by under 1%.", "In the first 63 repeats in Quantum ESPRESSO, with other potentials, PBEsol's 1/ε differed by a median 3%. Soft crystals differed more: KTaO₃'s permittivity was about 330 here and 2,500 there, and BaO's 109 and 75.", "A doped cell is one arrangement, and not an average over them. So the arrangement, and the cell's shape, can decide the sign of a change, and of a trend with the share.", "The learned potential slightly favours polar forms. Of the first 135 cells that were searched again from another seed, two ended lower, by 1 and 4 meV per formula unit. "], "doubts": ["Some of these results are doubtful; see the notes after them."], "static_permittivity_along_a_b_c": {"r²SCAN+rVV10": [177, 213, 265], "PBEsol": [174, 231, 297], "LDA": [125, 150, 238]}, "mean_static_permittivity": {"r²SCAN+rVV10": 218, "PBEsol": 234, "LDA": 171}, "principal_static_permittivities": {"r²SCAN+rVV10": [169, 219, 267], "PBEsol": [169, 237, 298], "LDA": [122, 152, 238]}, "optical_permittivity_along_a_b_c": {"PBEsol on the r²SCAN+rVV10 structure": [6.86, 6.87, 8.06], "PBEsol": [6.79, 6.8, 7.97], "LDA": [6.96, 6.98, 8.14]}, "along c (the most polarisable axis in PBEsol)": {"static_permittivity's_numerical_range": {"r²SCAN+rVV10": [244, 292], "PBEsol": [269, 336], "LDA": [222, 256]}, "permittivity_between_fields_of_±1_MV_per_cm": {"r²SCAN+rVV10": 267, "PBEsol": 336, "LDA": 223}, "polarisation_gained_in_each_field_uC_per_cm2": {"r²SCAN+rVV10": [16.64, 30.44], "PBEsol": [17.38, 41.98], "LDA": [15.47, 23.89]}, "energy_stored_in_each_field_J_per_cm3": {"r²SCAN+rVV10": [7.51, 11.89], "PBEsol": [7.47, 15.81], "LDA": [7.09, 10.8]}}, "soft_mode_along_a_b_c_per_cm": {"r²SCAN+rVV10": [35, 50, 79], "PBEsol": [36, 47, 64], "LDA": [160, 62, 68]}, "its_share_of_the_ions'_permittivity": {"r²SCAN+rVV10": [0.17, 0.37, 0.25], "PBEsol": [0.16, 0.37, 0.3], "LDA": [0.29, 0.16, 0.11]}, "the_cell's_lowest_and_highest_optical_vibration_per_cm": {"PBEsol": [36, 3215]}, "gap_eV": {"r²SCAN+rVV10": 2.3, "PBEsol": 1.96, "LDA": 1.93, "HSE06": 3.49, "dielectric-dependent hybrid": 3.19}, "dielectric-dependent_hybrid's_share_of_exact_exchange": 0.138, "space_group": {"r²SCAN+rVV10": "P1, whose arrangement is itself polar", "PBEsol": "P1, whose arrangement is itself polar", "LDA": "P1, whose arrangement is itself polar"}, "a_b_c_A": {"r²SCAN+rVV10": [4.586, 4.661, 2.992], "PBEsol": [4.59, 4.668, 2.983], "LDA": [4.532, 4.629, 2.961]}, "angles_deg": {"r²SCAN+rVV10": [90.0, 90.0, 90.9], "PBEsol": [90.0, 90.0, 91.0], "LDA": [90.0, 90.0, 90.8]}, "volume_per_formula_unit_A3": {"r²SCAN+rVV10": 31.97, "PBEsol": 31.96, "LDA": 31.05}, "mean_polar_shift_of_Ti_along_a_b_c_A": {"r²SCAN+rVV10": [-0.017, 0.019, 0.026], "PBEsol": [-0.018, 0.022, 0.042], "LDA": [-0.011, 0.019, 0.018]}, "polarisation_of_the_ions'_shifts_by_formal_charges_uC_per_cm2": {"r²SCAN+rVV10": 7.4, "PBEsol": 10.1, "LDA": 7.2}, "what_explains_them_in_r²SCAN+rVV10": {"by_element": {"Ti": {"mean_bond_A": 1.951, "shortest_bond_A": 1.847, "coordination": 5.8, "largest_shift_A": 0.22, "mean_PBEsol_born_charge_along_a_b_c_e": [5.96, 6.03, 7.28]}, "Dy": {"mean_bond_A": 2.194, "shortest_bond_A": 2.171, "coordination": 6.0, "largest_shift_A": 0.13, "mean_PBEsol_born_charge_along_a_b_c_e": [4.47, 4.53, 4.92]}, "O": {"largest_shift_A": 0.34, "mean_PBEsol_born_charge_along_a_b_c_e": [-2.96, -2.99, -3.58]}, "H": {"mean_bond_A": 0.98, "shortest_bond_A": 0.98, "coordination": 1.0, "largest_shift_A": 0.22, "mean_PBEsol_born_charge_along_a_b_c_e": [0.8, 0.54, 0.43]}}, "framework's_bonds": {"ideal": 96, "lost": 0, "new": 0}, "valence_edge": {"over_the_mean_potential_at_the_oxygen_cores_eV": 122.68, "elements'_shares": {"O": 0.97}}, "conduction_edge": {"over_the_mean_potential_at_the_oxygen_cores_eV": 124.99, "elements'_shares": {"Ti": 0.95, "O": 0.05}}}, "changes": {"from": "rutile TiO₂, stress-free", "1000 over the mean static permittivity": {"r²SCAN+rVV10": 1.5, "PBEsol": 2.2, "LDA": 1.8, "methods_agree_on_the_sign": "yes"}, "the permittivity between fields of ±1 MV/cm along the most polarisable axis": {"r²SCAN+rVV10": -37.0, "PBEsol": -79.0, "LDA": -49.0, "methods_agree_on_the_sign": "yes"}, "the gap, in eV": {"r²SCAN+rVV10": 0.09, "PBEsol": 0.09, "LDA": 0.09, "HSE06": 0.09, "dielectric-dependent hybrid": 0.19, "methods_agree_on_the_sign": "yes"}}, "r²SCAN+rVV10_structure": {"cell_A": [[4.548, 4.623, 5.983], [4.549, 4.623, -5.984], [-4.622, 4.698, -5.984]], "fractional_positions": {"Ti": "0.1309 0.3727 0.0147; 0.0078 0.9897 0.0060; 0.3701 0.1169 0.0033; 0.1297 0.8757 0.4999; 0.0082 0.4916 0.5221; 0.3792 0.6251 0.5150; 0.2689 0.2377 0.5233; 0.5030 0.0100 0.4910; 0.8805 0.1224 0.4946; 0.2444 0.7523 0.9860; 0.6347 0.8693 0.0105; 0.4965 0.4925 0.9987; 0.8502 0.6295 0.9723; 0.7574 0.2335 0.0109; 0.7472 0.7570 0.4904", "Dy": "0.6339 0.3852 0.4991", "O": "0.0994 0.1017 0.4931; 0.2227 0.2724 0.7003; 0.4758 0.0288 0.6951; 0.0381 0.4944 0.2952; 0.0870 0.6013 0.9854; 0.2846 0.2303 0.3064; 0.1562 0.1457 0.0107; 0.3365 0.3526 0.9884; 0.5962 0.0935 0.0011; 0.0263 0.9769 0.8037; 0.2734 0.7298 0.7960; 0.1500 0.6515 0.5068; 0.3423 0.8562 0.4941; 0.5291 0.4734 0.8062; 0.2112 0.7679 0.1935; 0.3859 0.4095 0.5087; 0.5770 0.6342 0.4901; 0.7905 0.2117 0.8298; 0.4533 0.5353 0.1690; 0.6658 0.1311 0.5040; 0.8745 0.3418 0.4853; 0.7144 0.2753 0.1934; 0.9720 0.0196 0.2031; 0.7174 0.7775 0.6922; 0.9570 0.5200 0.6915; 0.5272 0.9814 0.2992; 0.4002 0.9011 0.0014; 0.7733 0.7178 0.3069; 0.6502 0.6512 0.0006; 0.8412 0.8472 0.9961; 0.9048 0.3971 0.0100; 0.9047 0.8976 0.5028", "H": "0.1051 0.5774 0.2742"}}, "notes_on_the_results": {"doubts": ["In r²SCAN+rVV10 and PBEsol a field of 1 MV/cm seems to switch the cell to another polarisation or form, which may even lie slightly lower, so the permittivity between the fields includes that jump, and may not be reversible.", "In r²SCAN+rVV10, PBEsol and the LDA the cell is polar, so its permittivity may be a frozen ferroelectric's, and far from that at room temperature."]}, "run_times": ["a search with the learned potential PET-MAD, 2 runs (49 atoms): 293 to 376 s each on 16 vCPUs (AMD EPYC).", "a search with the learned potential PET-MAD, 2 runs (49 atoms): 379 to 458 s each on 32 vCPUs (AMD EPYC).", "PBEsol relaxation in VASP, 14 runs (49 atoms): 250 to 1,425 s each on 32 vCPUs (AMD EPYC, Intel Xeon).", "PBEsol forces on displaced atoms in VASP, 32 runs (49 atoms): 1,098 to 3,819 s each on 32 vCPUs (AMD EPYC, Intel Xeon).", "r²SCAN+rVV10 relaxation in VASP, 4 runs (49 atoms): 860 to 1,884 s each on 32 vCPUs (AMD EPYC, Intel Xeon).", "PBEsol permittivity and Born charges by perturbation theory in VASP, 3 runs (49 atoms): 1,763 to 5,136 s each on 32 vCPUs (AMD EPYC, Intel Xeon).", "r²SCAN+rVV10 forces on displaced atoms in VASP, 18 runs (49 atoms): 837 to 1,845 s each on 32 vCPUs (AMD EPYC, Intel Xeon).", "r²SCAN+rVV10 relaxation under constant forces in VASP, 8 runs (49 atoms): 1,076 to 5,592 s each on 32 vCPUs (AMD EPYC, Intel Xeon).", "r²SCAN+rVV10 levels on a fine mesh in VASP (49 atoms): 1,274 s on 32 vCPUs (AMD EPYC).", "PBEsol relaxation under constant forces in VASP, 3 runs (49 atoms): 956 to 1,303 s each on 32 vCPUs (AMD EPYC, Intel Xeon).", "PBEsol levels on a fine mesh in VASP, 3 runs (49 atoms): 755 to 1,098 s each on 32 vCPUs (AMD EPYC, Intel Xeon).", "LDA relaxation in VASP, 3 runs (49 atoms): 220 to 1,099 s each on 32 vCPUs (AMD EPYC, Intel Xeon).", "LDA forces on displaced atoms in VASP, 16 runs (49 atoms): 209 to 2,610 s each on 32 vCPUs (AMD EPYC, Intel Xeon).", "LDA permittivity and Born charges by perturbation theory in VASP (49 atoms): 4,174 s on 32 vCPUs (Intel Xeon).", "LDA relaxation under constant forces in VASP, 3 runs (49 atoms): 197 to 1,272 s each on 32 vCPUs (AMD EPYC, Intel Xeon).", "LDA levels on a fine mesh in VASP (49 atoms): 688 s on 32 vCPUs (AMD EPYC).", "HSE06 single point in VASP, 2 runs (49 atoms): 1,938 to 1,990 s each on 32 vCPUs (AMD EPYC, Intel Xeon).", "dielectric-dependent hybrid single point in VASP (49 atoms): 1,772 s on 32 vCPUs (AMD EPYC)."]}